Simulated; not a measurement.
{"formula": "Ga3O3(PO4)", "space_group": "R3m", "property": "band gap under pressure", "method": {"name": "r²SCAN, from cells of slightly less and more volume with the shape and atoms relaxed, at 0 K", "program": "dft", "known_error": "In our tests of r²SCAN on nine mostly stiff crystals without moments, the gap's dE/d ln V was on average 1.0 eV from the measured one and its dE/dP 7 meV per GPa, though a soft crystal's error per GPa can be many times that."}, "notes": ["The remaining notes are on the crystal's structure and ground state.", "The gap in r²SCAN is typically 20 to 30% too narrow, by our tests."], "structure": {"cell": {"a": 7.904, "c": 6.739}, "sites": [["Ga", "9b", 0.1299, 0.8701, 0], ["P", "3a", 0, 0, 0.5895], ["O", "3a", 0, 0, 0.8238], ["O", "9b", 0.207, 0.793, 0.772], ["O", "9b", 0.2265, 0.7735, 0.1966]], "relaxed_in": "r²SCAN", "starting_structure": "a measured one from the Crystallography Open Database"}, "values": {"gap_slope_with_pressure_meV_per_GPa": 60.6, "gap_slope_with_log_volume_eV": -10.4, "least_direct_gap_slope_with_log_volume_eV": -10.4, "hydrostatic_bulk_modulus_GPa": 172}, "ground_state": {"method": "r²SCAN", "program": "dft", "energy_above_hull_meV_per_atom": 0, "band_gap_eV": 4.21, "magnetic_order": "none"}, "notes_on_the_results": {"notes": ["With 2% less and more volume (steps of 0.02 in ln V), and the shape and atoms relaxed, the pressure changes by +3.59 and −3.31 GPa, which is a bulk modulus of 172 GPa. Each 1% of volume changes a by 0.39% and c by 0.22%.", "The r²SCAN gap changes by +208 meV when squeezed and by −210 meV when stretched, so dE/d ln V is −10.44 eV and dE/dP is 60.6 meV per GPa.", "The least direct gap changes by +207 meV when squeezed and by −208 meV when stretched, so its dE/d ln V is −10.39 eV and its dE/dP is 60.3 meV per GPa."]}, "run_times": {"this_property": ["r²SCAN relaxation in a fixed cell, 5 runs (11 atoms, 325 k-points): from 11 s (2 steps) to 28 s (7 steps) on 16 vCPUs (AMD EPYC), summing to 99 s.", "r²SCAN single point with band energies, 3 runs (11 atoms, 100 k-points, bands at 29 k-points): 10 to 11 s each on 4 vCPUs (AMD EPYC), summing to 31 s.", "Together these used 28 vCPU-minutes."]}}